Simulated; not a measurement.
{"subject": "Diffusion of one Cu adatom on one layer of pseudomorphic Au on W(110)", "series": ["Adatoms on one layer of pseudomorphic Au on W(110), in which the adatom changes", "Cu adatoms on W(110), with a pseudomorphic cap beneath them, in which the cap changes"], "substrate": "The cell has Au₁₆W₄₈ and one adatom, in 10.95 × 10.95 Å at 109°, and is 22.2 Å high. It was cut from the bcc crystal (a = 3.162 Å in r²SCAN+rVV10), with close-packed rows along x, and its lowest 32 atoms are held. The added element's arrangement is a chosen model, begun on the sites that continue the metal's own stacking, and wasn't compared with others, such as mixed, clustered or misfitted ones. The clean slab was relaxed in each semilocal method, also from one random shake, after which it distorted by up to 0.51 Å in r²SCAN+rVV10 (which lowers the cell by 0.55 eV). Each method keeps its own lowest structure, and the others' began from r²SCAN+rVV10's. No other reconstruction was tried, whatever the real face does.", "method": {"r²SCAN+rVV10": "Plane-wave PAW in the DFT code, with a cutoff of 450 eV (the middle of a smooth one), 3 × 3 k-points centred on Γ, Gaussian smearing of 0.15 eV extrapolated to zero, and a dipole correction. Sites and saddles were run without spin, unless a test of each found a lower magnetic state. Each site and saddle is converged to 0.03 eV/Å on DFT's own forces, and each saddle's DFT curvature along its path is negative or nearly zero, unless a doubt says otherwise. Forces had an SCF tolerance of 1e-6 eV an atom, which is looser than the default. Each energy had the default, and the program's search for lower electronic states.", "PBEsol": "Converged in the same way at its own lattice constant (-0.2%), with a cutoff of 420 eV. Its points began at r²SCAN+rVV10's, and it had no search of its own for other sites or paths.", "RPBE": "Converged in the same way at its own lattice constant (+1.1%), with a cutoff of 420 eV. Its points began at r²SCAN+rVV10's, and it had no search of its own for other sites or paths.", "search": "The learned potential PET-MAD-S v1.6.0, corrected to this case's 26 r²SCAN+rVV10 points, proposed the structures. From 9 unlike places it found 1 site and traced 2 paths between sites, and 2 exchanges with one surface atom, of which DFT followed the lowest if it came within about 0.6 eV of the hops. Every energy here is DFT's, but which sites a saddle joins, and the stability of each point in other directions, rest on that corrected potential.", "left_out": "The energies have no zero-point or thermal part, and no spin–orbit coupling. The cell is neutral, and the surface has no defects but those named."}, "known_errors": ["No measurement on a strained, capped, alloyed or partly covered metal was compared. Against 87 measured barriers on flat faces, mostly of metals, r²SCAN+rVV10's median error is 26% (0.08 eV), more often too high than too low, which misses our mark of 20%. Between cases that share an adatom or a substrate and differ by over 0.1 eV, it has the right order in 169 of 186 pairs, with a mean error of 47% of the mean difference. The measurements have errors too, and those of different laboratories sometimes differ severalfold. On the 67 that all three have, the median errors are 25% in r²SCAN+rVV10, 26% in PBEsol and 19% in RPBE.", "Against 26 measured adsorption energies of metal atoms, nearly all on metals, r²SCAN+rVV10's median error is 26% (0.53 eV; always guessing the measured median gives 15%), and it binds too strongly in 21. That misses our mark of 10%.", "A harder search from other starts, begun on another potential, was made for 24 random cases of this sort. It changed none of 31 barriers by over 0.03 eV, and 2 more had a value in only one of the searches. Rearranged structures are only met by chance, and it met one over 0.1 eV below the usual search's lowest in 1 of those cases. In one its lowest site was 1.6 eV (20%) higher.", "In 15 random cases on flat metals, two more layers with a finer k-mesh and more vacuum changed barriers by a mean of 0.01 eV (2% of their mean size) and at most 0.03 eV, and adsorption energies by a mean of 0.04 eV (1% or less of their mean size) and at most 0.14 eV. In 1 case the larger cell gave no barrier. In one more the two cells' lowest sites were unlike structures, 2.8 eV apart.", "In 11 random cases on flat metals, a wider cell changed barriers by a mean of 0.01 eV (3% of their mean size) and at most 0.07 eV, and adsorption energies by a mean of 0.04 eV (1% of their mean size) and at most 0.11 eV. In one more the two cells' lowest sites were unlike structures, 1.1 eV apart."], "meanings": "An adsorption energy is from the clean slab and the free atom, and is negative where the atom binds. A barrier for hopping is the highest saddle on the lowest route that was found from the adatom's lowest site to a copy of it, less that site's energy. A structure counts as rearranged, and not as a site, if an atom of the slab has left its place, or if the adatom lies over 2 Å below where it would touch the slab from above (by covalent radii). In an exchange the adatom takes a surface atom's place, and that atom becomes the adatom. Its barrier also counts from the lowest site.", "energies_eV": {"barrier for hopping, in the easiest direction": {"r²SCAN+rVV10": 0.348, "PBEsol": 0.361, "RPBE": 0.263}, "barrier for exchange with a surface atom": {"r²SCAN+rVV10": 0.651, "PBEsol": 0.829, "RPBE": 0.399}, "adsorption energy": {"r²SCAN+rVV10": -3.292, "PBEsol": -3.226, "RPBE": -2.337}}, "agreement_between_methods": ["The barrier for hopping spans 0.098 eV among these 3 methods, or 30% of their mean size.", "The adsorption energy spans 0.955 eV among these 3 methods, or 32% of their mean size.", "Of the easiest hop and exchange, the easiest hop is lower in r²SCAN+rVV10, PBEsol and RPBE.", "They agree on the sign of each energy that more than one of them gives."], "rates_per_second": {"about": "At 25, 100, 250 and 400 °C, for crossing one copy of that saddle from the site that its barrier counts from, by transition-state theory with no tunnelling or recrossing. Every method takes r²SCAN+rVV10's prefactors, which treat the adatom alone, on a held slab, as a quantum harmonic oscillator. The prefactors haven't been checked against measurements, and an error of 0.1 eV in a barrier changes a rate 49-fold at 25 °C and 5.6-fold at 400 °C.", "hopping, in the easiest direction": {"prefactor": "2.1e12, 2.1e12, 2.1e12, 2.1e12 (from vibrations of 2.0, 4.2 and 5.3 THz at the site, and 3.6 and 5.8 THz across the saddle)", "r²SCAN+rVV10": "2.8e6, 4.3e7, 9.5e8, 5.3e9", "PBEsol": "1.7e6, 2.8e7, 7.1e8, 4.2e9", "RPBE": "7.7e7, 6.0e8, 6.2e9, 2.3e10", "fastest_over_slowest": "45, 21, 8.8, 5.4"}, "exchange with a surface atom": {"prefactor": "2.1e12, 2.1e12, 2.1e12, 2.1e12 (assumed to be that for hopping in the easiest direction, so these rates may be tenfold off or more)", "r²SCAN+rVV10": "2.1e1, 3.4e3, 1.1e6, 2.9e7", "PBEsol": "2.1e-2, 1.4e1, 2.2e4, 1.3e6", "RPBE": "3.9e5, 8.7e6, 3.1e8, 2.2e9", "fastest_over_slowest": "1.9e7, 6.4e5, 1.4e4, 1.7e3"}}, "routes_in_r²SCAN+rVV10": {"barrier for hopping, in the easiest direction": "Routes of this height span the whole plane. On the corrected potential one of them has 1 move, of 2.7 Å, and advances by (2.7, 0.0) Å.", "barrier for exchange with a surface atom": "On the corrected potential the Au atom that is pushed out ends 2.9 Å from where the adatom was, along [001]."}, "sites_and_saddles_in_r²SCAN+rVV10": {"lowest site": {"place": "a long bridge (the lattice's own site)", "nearest_neighbours_A": "2 Au at 2.49, 1 Au at 2.70, 1 Au at 2.75", "height_over_the_clean_slab's_outermost_atom_A": 1.75, "most_displaced_atom_of_the_slab": "Au, by 0.16 Å", "adatom's_Bader_charge_e": 0.24, "adatom's_Hirshfeld_moment_muB": 0.0, "change_in_the_work_function_eV": -0.2, "atoms_around_the_adatom_A": "Cu 0.00 0.00 0.00; Au 0.96 1.46 -1.78; Au -1.05 -1.39 -1.78; Au 1.69 -1.20 -1.73; Au -1.78 1.26 -1.66; W -0.45 0.32 -4.08"}, "saddle of the hop": {"energy_over_the_lowest_site_eV": 0.348, "place": "a short bridge", "nearest_neighbours_A": "2 Au at 2.46", "height_over_the_clean_slab's_outermost_atom_A": 1.96, "most_displaced_atom_of_the_slab": "Au, by 0.11 Å", "adatom's_Bader_charge_e": 0.22, "adatom's_Hirshfeld_moment_muB": 0.0, "change_in_the_work_function_eV": -0.31, "adatom's_rough_share_of_the_motion_along_the_path": 0.93, "atoms_around_the_adatom_A": "Cu 0.00 0.00 0.00; Au 0.49 -1.32 -2.02; Au -0.52 1.32 -2.01; Au 2.22 1.23 -1.90; Au -2.24 -1.32 -1.89; Au -3.25 1.23 -1.95; Au 3.23 -1.32 -1.95"}, "saddle of the exchange": {"energy_over_the_lowest_site_eV": 0.651, "nearest_neighbours_A": "1 Au at 2.43, 1 Au at 2.49, 1 Au at 2.58, 1 Au at 2.59", "height_over_the_clean_slab's_outermost_atom_A": 1.6, "most_displaced_atom_of_the_slab": "Au, by 1.81 Å, with its neighbours 1 Cu at 2.43, 1 Au at 2.72, 1 Au at 2.73, 1 Au at 2.76 Å", "adatom's_Bader_charge_e": 0.27, "adatom's_Hirshfeld_moment_muB": 0.0, "change_in_the_work_function_eV": 0.0, "adatom's_rough_share_of_the_motion_along_the_path": 0.34, "atoms_around_the_adatom_A": "Cu 0.00 0.00 0.00; Au -1.43 -1.97 -0.08; Au 1.05 1.55 -1.64; Au 1.61 -1.13 -1.66; Au -1.68 1.19 -1.58; W -0.34 0.37 -3.91; Au 0.00 -3.64 -1.69; Au -3.52 -1.20 -1.64"}, "end of the exchange": {"nearest_neighbours_A": "1 Au at 2.51, 1 W at 2.58, 1 Au at 2.62, 1 Au at 2.65, 1 Au at 2.68, 1 Au at 2.71, 2 W at 2.74", "height_over_the_clean_slab's_outermost_atom_A": -0.23, "most_displaced_atom_of_the_slab": "Au, by 2.24 Å, with its neighbours 1 Cu at 2.51, 1 Au at 2.73, 1 Au at 2.79, 1 Au at 2.85 Å", "place": "in the place of the atom that it pushed out", "adatom's_Bader_charge_e": 0.14, "adatom's_Hirshfeld_moment_muB": 0.0, "change_in_the_work_function_eV": -0.08, "atoms_around_the_adatom_A": "Cu 0.00 0.00 0.00; Au -0.74 -1.20 2.07; W 0.46 1.46 -2.07; Au -0.94 2.44 0.22; Au 2.64 -0.15 0.23; Au -2.66 -0.15 0.26; Au 0.82 -2.58 0.20; W 1.35 -1.10 -2.11; W -1.36 -1.14 -2.10; Au 1.79 2.43 0.24; W -2.28 1.44 -2.06; Au -1.94 -2.81 0.22; W 3.19 1.45 -2.07"}}, "clean_surface": {"work_function_eV": {"r²SCAN+rVV10": 5.0, "PBEsol": 5.05, "RPBE": 4.74}, "top_layer's_d_band_centre_from_the_Fermi_level_eV": {"r²SCAN+rVV10": {"Au": -4.29}}}, "free_atom": {"moment_muB": {"r²SCAN+rVV10": 1.0, "PBEsol": 1.0, "RPBE": 1.0}}, "run_times": ["r²SCAN+rVV10 relaxation of a bulk metal in the DFT code (1 atoms): 9 s on 8 vCPUs (AMD EPYC).", "r²SCAN+rVV10 relaxation of a clean slab (64 atoms): 449 s on 16 vCPUs (AMD EPYC).", "search for sites and paths on the learned potential PET-MAD-S v1.6.0 (65 atoms): 260 s on 8 vCPUs (AMD EPYC).", "r²SCAN+rVV10 single points that steer the search in the DFT code, 4 runs (65 atoms): 112 to 219 s each on 16 vCPUs (AMD EPYC, Intel Xeon).", "search for sites and paths on the learned potential PET-MAD-S v1.6.0, corrected to the DFT points so far, 4 runs (65 atoms): 129 to 246 s each on 8 vCPUs (AMD EPYC, Intel Xeon).", "r²SCAN+rVV10 points that settle a minimum, and its search for lower states, in the DFT code, 3 runs (65 atoms): 431 to 543 s each on 16 vCPUs (AMD EPYC).", "r²SCAN+rVV10 points that settle a saddle, and its search for lower states, in the DFT code, 2 runs (65 atoms): 970 to 2,798 s each on 16 vCPUs (AMD EPYC, Intel Xeon).", "r²SCAN+rVV10 single point of a clean slab, with the search for lower states, in the DFT code (64 atoms): 470 s on 16 vCPUs (Intel Xeon).", "r²SCAN+rVV10 states of a free atom in the DFT code (1 atoms): 31 s on 8 vCPUs (AMD EPYC).", "r²SCAN+rVV10 single points for the adatom's vibrations in the DFT code, 2 runs (65 atoms): 256 to 713 s each on 16 vCPUs (AMD EPYC, Intel Xeon).", "PBEsol relaxation of a bulk metal in the DFT code (1 atoms): 8 s on 8 vCPUs (AMD EPYC).", "PBEsol relaxation of a clean slab, 2 runs (64 atoms): 27 to 216 s each on 16 vCPUs (AMD EPYC).", "PBEsol single point of a clean slab, with the search for lower states, in the DFT code (64 atoms): 218 s on 16 vCPUs (AMD EPYC).", "PBEsol states of a free atom in the DFT code (1 atoms): 11 s on 8 vCPUs (AMD EPYC).", "PBEsol points that settle a minimum, and its search for lower states, in the DFT code (65 atoms): 303 s on 16 vCPUs (Intel Xeon 6975P-C).", "PBEsol points that settle a saddle, and its search for lower states, in the DFT code, 2 runs (65 atoms): 605 to 765 s each on 16 vCPUs (Intel Xeon, Intel Xeon Platinum 8488C).", "RPBE relaxation of a bulk metal in the DFT code (1 atoms): 7 s on 8 vCPUs (AMD EPYC).", "RPBE relaxation of a clean slab, 2 runs (64 atoms): 28 to 196 s each on 16 vCPUs (AMD EPYC).", "RPBE single point of a clean slab, with the search for lower states, in the DFT code (64 atoms): 236 s on 16 vCPUs (AMD EPYC).", "RPBE states of a free atom in the DFT code (1 atoms): 11 s on 8 vCPUs (AMD EPYC).", "RPBE points that settle a minimum, and its search for lower states, in the DFT code (65 atoms): 262 s on 16 vCPUs (AMD EPYC).", "RPBE points that settle a saddle, and its search for lower states, in the DFT code, 2 runs (65 atoms): 284 to 298 s each on 16 vCPUs (AMD EPYC)."]}